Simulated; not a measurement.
{"formula": "Ba2CaPd3Sb4", "space_group": "P-4m2", "property": "relaxed structure and formation energy", "method": {"name": "r²SCAN+rVV10", "program": "dft"}, "notes": ["A learned potential took the relaxation's first steps, and DFT finished it. No distortion of lower symmetry was looked for, except any that an order of spins or orbitals brings, so the crystal may be unstable against one.", "The values with spin–orbit coupling rest on a further run, with no atom moved. All the others leave it out.", "The hull is built from a list of measured and predicted phases of these elements, in the same method. Most of those were relaxed by a learned potential and then loosely by DFT, which in a few left the potential's cell as it was.", "In our tests the cohesive energies of 22 transition metals missed by 0.4 eV per atom on average, and a compound carries its elements' errors in proportion.", "The states at the Fermi level are averaged over about 0.1 eV.", "A label such as Pd1 counts that element's sites, in the structure's order.", "Our list of phases has no other structure of this formula, so none was compared."], "structure": {"cell": {"a": 4.758, "c": 11.652}, "sites": [["Ba", "2g", 0, 0.5, 0.2645], ["Ca", "1a", 0, 0, 0], ["Pd", "1b", 0.5, 0.5, 0], ["Pd", "2g", 0, 0.5, 0.6114], ["Sb", "1c", 0.5, 0.5, 0.5], ["Sb", "1d", 0, 0, 0.5], ["Sb", "2g", 0, 0.5, 0.8455]], "relaxed_in": "r²SCAN+rVV10", "before_relaxation": {"source": "a calculated one from the Alexandria database", "space_group": "P-4m2", "cell": {"a": 4.793, "c": 11.85}, "sites": [["Ba", "2g", 0, 0.5, 0.2641], ["Ca", "1a", 0, 0, 0], ["Pd", "1b", 0.5, 0.5, 0], ["Pd", "2g", 0, 0.5, 0.6135], ["Sb", "1c", 0.5, 0.5, 0.5], ["Sb", "1d", 0, 0, 0.5], ["Sb", "2g", 0, 0.5, 0.8458]]}}, "values": {"formation_energy_eV_per_atom": -0.92, "energy_above_hull_meV_per_atom": 67, "cohesive_energy_eV_per_atom": 4.04, "band_gap_eV": 0.0, "states_at_fermi_level_per_eV_per_atom": 0.42, "unenhanced_sommerfeld_coefficient_mJ_per_K2_per_mol_of_atoms": 1.0, "density_g_per_cm3": 7.06, "volume_Å3_per_atom": 26.38, "magnetic_order": "none", "formation_energy_with_spin_orbit_eV_per_atom": -0.918, "band_gap_with_spin_orbit_eV": 0.0, "states_at_fermi_level_with_spin_orbit_per_eV_per_atom": 0.42, "dimensions_of_bonding": 3, "is_polar": false, "nearest_neighbours_Å": {"Pd–Sb": 2.71, "Ca–Sb": 2.98, "Ba–Sb": 3.6}, "neighbours": {"Ba": "8 Sb (4 at 3.60 and 4 at 3.63 Å), 6 Pd (4 at 3.66 and 2 at 3.89 Å) and 2 Ca at 3.89 Å", "Ca": "4 Sb at 2.98 Å, 4 Pd at 3.36 Å and 4 Ba at 3.89 Å", "Pd1": "4 Sb at 2.98 Å, 4 Ca at 3.36 Å and 4 Ba at 3.89 Å", "Pd2": "5 Sb (4 at 2.71 and 1 at 2.73 Å) and 4 Ba at 3.66 Å", "Sb1 and Sb2": "4 Pd at 2.71 Å, 4 Sb at 3.36 Å and 4 Ba at 3.63 Å", "Sb3": "3 Pd (1 at 2.73 and 2 at 2.98 Å), 2 Ca at 2.98 Å and 4 Ba at 3.60 Å"}, "lowest_mixture_of_other_formulas": [{"formula": "BaPd2Sb2", "space_group": "P4/nmm", "share_of_atoms": 0.417, "formation_energy_eV_per_atom": -0.873, "structure_is_from": "the Materials Project"}, {"formula": "CaPdSb", "space_group": "Pnma", "share_of_atoms": 0.3, "formation_energy_eV_per_atom": -1.013, "structure_is_from": "the Materials Project"}, {"formula": "Ba5Sb4", "space_group": "Cmce", "share_of_atoms": 0.15, "formation_energy_eV_per_atom": -1.316, "structure_is_from": "the Materials Project"}, {"formula": "BaPdSb2", "space_group": "Cmcm", "share_of_atoms": 0.133, "formation_energy_eV_per_atom": -0.915, "structure_is_from": "the Materials Project"}], "energy_above_that_mixture_meV_per_atom": 67}, "notes_on_the_results": {"notes": ["The formation energy is relative to bcc Ba, fcc Ca, fcc Pd (ferromagnetic in r²SCAN+rVV10, unlike the real metal; the moments lower that metal by about 10 meV per Pd atom) and rhombohedral Sb.", "No lower state came from starting with parallel or opposed spins."], "on_the_method": {"known_error": "On compounds with a large volume per atom in our tests, it missed measured formation enthalpies by 0.06 eV per atom and volumes by 1.7% on average. Its competing phases and elements may have used any of our builds. Put on one zero, their energies agreed within 0.13 meV per atom in nine of ten, but about one magnetic run in fifty ended in another state."}}, "run_times": {"relaxation_and_ground_state": ["The learned potential PET-MAD, first guess at the structure, which DFT may not use (10 atoms): 10 s on 4 vCPUs (Intel Xeon).", "r²SCAN+rVV10 single point, 6 runs (10 atoms): from 17 s (128 k-points, light settings) to 42 s (384 k-points) on 4 vCPUs (AMD EPYC), summing to 2.7 min.", "r²SCAN+rVV10 single point, 3 runs (20 atoms, 64 k-points, spin-polarised, light settings): 16 to 29 s each on 16 vCPUs (AMD EPYC), summing to 62 s.", "r²SCAN+rVV10 relaxation (10 atoms, 144 k-points, 5 steps): 14 s on 16 vCPUs (AMD EPYC).", "r²SCAN+rVV10 single point with band energies (10 atoms, 192 k-points, bands at 104 k-points): 19 s on 16 vCPUs (AMD EPYC).", "r²SCAN+rVV10 single point with density of states (10 atoms, 72 k-points, 576-point k-mesh for the density of states): 16 s on 16 vCPUs (AMD EPYC).", "r²SCAN+rVV10+SOC single point with density of states (10 atoms, 72 k-points, 576-point k-mesh for the density of states): 35 s on 16 vCPUs (AMD EPYC).", "Together these used 51 vCPU-minutes."]}}